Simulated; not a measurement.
{"formula": "SmB6O8[B(OH)3](OH)5", "space_group": "P-1", "property": "orbital make-up of the electronic states", "method": {"name": "r²SCAN+rVV10, with Löwdin's projections of the states", "program": "our DFT code", "known_error": "In our tests on 61 crystals, our DFT code and VASP agreed within 0.05 eV on a centre and 1 point on a share nine times in ten, but another choice of orbitals often changes a share by 10 to 60% of itself, and typically moves a centre by 0.1 eV, or by 0.3 for an early metal's d and 0.7 for a metal's p."}, "notes": ["Our DFT code projects the states on free atoms' orbitals, made orthogonal by Löwdin's method, and our own script averages over energy, so counts and shares are approximate.", "A shell's centre is the mean energy of the middle 80% of its filled states, over all its element's atoms, and its marks are the means around their 10% and 90% points. Its count includes its share of the bonds, so a formally empty shell has one too.", "What a shell has below the lowest energy that is counted, as in the 2s bands of N, O and F, is left out, so its count can be short.", "Energies are from the valence-band top, and states are counted down to −12 eV. A shell may have gaps between its marks, so its centre is a mean and needn't be a level. Weight in a distant band can pull a mark far out, and the centre too.", "The shares of the highest filled and the lowest empty state are means over any states that are degenerate with them. Those within 0.3 eV can differ, since a flatter band nearby can outweigh that state.", "The rest of the states lies in shells that aren't named, such as most elements' outer s, or in no orbital, as between the atoms. At the lowest empty state it is so large that the named shells are a poor description. Most metals' empty p shells aren't projected on, so their neighbours' counts and shares take in part of that weight.", "The d shell of Sm is wide enough to take in part of the neighbours' states, so its weight in the filled states can be too high.", "The remaining notes are on the crystal's structure and ground state.", "Sm is calculated as trivalent, with its 4f electrons held in the core, so their moment and levels are left out. Its PAW file is pslibrary's, regenerated with an added f projector that was set by agreement with VASP.", "Sm's empty 4f level may really lie below the conduction band, and narrow the gap.", "The gap in r²SCAN+rVV10 is usually too narrow, unless a real 4f level lies inside it."], "values": {"filled_shells": {"Sm 5d": {"electrons_per_atom": 1.1, "centre_eV": -2.99, "lower_mark_eV": -6.2, "upper_mark_eV": -1.0}, "H 1s": {"electrons_per_atom": 0.4, "centre_eV": -6.57, "lower_mark_eV": -8.2, "upper_mark_eV": -3.4}, "B 2p": {"electrons_per_atom": 1.1, "centre_eV": -5.24, "lower_mark_eV": -7.7, "upper_mark_eV": -2.5}, "O 2p": {"electrons_per_atom": 4.9, "centre_eV": -3.25, "lower_mark_eV": -7.6, "upper_mark_eV": -0.7}}, "shares_within_0.3_eV_of_the_valence_band_top_percent": {"O 2p": 97, "Sm 5d": 1, "the rest": 1}, "shares_within_0.3_eV_of_the_conduction_band_bottom_percent": {"Sm 5d": 81, "O 2p": 7, "B 2p": 3, "H 1s": 2, "the rest": 6}, "shares_of_the_highest_filled_state_percent": {"O 2p": 98, "the rest": 1}, "shares_of_the_lowest_empty_state_percent": {"Sm 5d": 31, "H 1s": 20, "O 2p": 5, "B 2p": 2, "the rest": 41}}, "structure": {"cell": {"a": 6.792, "b": 7.124, "c": 12.279, "alpha": 92.61, "beta": 99.63, "gamma": 102.22}, "sites": [["Sm", "2i", 0.2106, 0.2401, 0.4544], ["H", "2i", 0.0427, 0.1639, 0.1348], ["H", "2i", 0.0348, 0.6084, 0.0842], ["H", "2i", 0.1296, 0.5661, 0.6446], ["H", "2i", 0.2025, 0.7405, 0.2244], ["H", "2i", 0.2741, 0.5105, 0.8746], ["H", "2i", 0.3938, 0.2355, 0.0875], ["H", "2i", 0.4501, 0.1727, 0.9099], ["H", "2i", 0.4845, 0.9735, 0.6366], ["B", "2i", 0.066, 0.8295, 0.3625], ["B", "2i", 0.1212, 0.0071, 0.7801], ["B", "2i", 0.2655, 0.756, 0.5447], ["B", "2i", 0.2808, 0.6667, 0.0144], ["B", "2i", 0.3231, 0.2941, 0.7073], ["B", "2i", 0.3432, 0.6241, 0.368], ["B", "2i", 0.4091, 0.4014, 0.225], ["O", "2i", 0.0442, 1.0005, 0.3055], ["O", "2i", 0.1005, 0.8993, 0.8667], ["O", "2i", 0.1217, 0.6923, 0.6191], ["O", "2i", 0.1262, 0.3042, 0.6392], ["O", "2i", 0.1659, 0.8932, 0.4771], ["O", "2i", 0.1751, 0.6936, 0.098], ["O", "2i", 0.1878, 0.5277, 0.9301], ["O", "2i", 0.2058, 0.7387, 0.3068], ["O", "2i", 0.286, 0.5915, 0.4743], ["O", "2i", 0.3018, 0.1338, 0.7782], ["O", "2i", 0.302, 0.4333, 0.308], ["O", "2i", 0.3209, 0.2498, 0.1495], ["O", "2i", 0.4107, 0.4735, 0.7796], ["O", "2i", 0.4494, 0.2702, 0.6243], ["O", "2i", 0.4751, 0.8479, 0.5999], ["O", "2i", 0.4764, 0.7654, 0.0172]], "relaxed_in": "r²SCAN+rVV10", "starting_structure": "a measured one from the Crystallography Open Database"}, "ground_state": {"method": "r²SCAN+rVV10", "program": "our DFT code", "energy_above_hull_meV_per_atom": 0, "magnetic_order_without_4f_moments": "none"}, "run_times": {"this_property": ["Our DFT code, r²SCAN+rVV10 single point with density of states (64 atoms, 48 k-points, 360-point k-mesh for the density of states): 4.0 min on 16 vCPUs (Intel Xeon)."]}}